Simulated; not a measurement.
{"formula": "RbEu2Cl6", "space_group": "P-31m", "property": "relaxed structure and formation energy", "method": {"name": "r²SCAN+rVV10", "program": "dft"}, "notes": ["A learned potential took the relaxation's first steps, and DFT finished it. No distortion of lower symmetry was looked for, except any that an order of spins or orbitals brings, so the crystal may be unstable against one.", "The hull is built from a list of measured and predicted phases of these elements, in the same method. Most of those were relaxed by a learned potential and then loosely by DFT, which in a few left the potential's cell as it was.", "The formation energy is relative to bcc Rb, distorted bcc Eu (antiferromagnetic in r²SCAN+rVV10) and Cl₂ molecules.", "Our list of phases has no other structure of this formula, so none was compared.", "r²SCAN can make the volume of a compound of divalent Eu 5% too small."], "caution": "Some of these results are doubtful; see the notes after them.", "structure": {"cell": {"a": 7.316, "c": 6.577}, "sites": [["Rb", "1a", 0, 0, 0], ["Eu", "2d", "1/3", "2/3", 0.5], ["Cl", "6k", 0.3732, 0, 0.267]], "relaxed_in": "r²SCAN+rVV10", "before_relaxation": {"source": "a guess, made by putting other elements into another crystal's structure, and relaxing or resizing it with learned potentials", "space_group": "P-31m", "cell": {"a": 7.269, "c": 7.113}, "sites": [["Rb", "1a", 0, 0, 0], ["Eu", "2d", "1/3", "2/3", 0.5], ["Cl", "6k", 0.373, 0, 0.2796]]}}, "values": {"formation_energy_eV_per_atom": -2.58, "energy_above_hull_meV_per_atom": 33, "cohesive_energy_eV_per_atom": 4.08, "band_gap_eV": 0.0, "states_at_fermi_level_per_eV_per_atom": 1.04, "unenhanced_sommerfeld_coefficient_mJ_per_K2_per_mol_of_atoms": 2.46, "density_g_per_cm3": 3.28, "volume_Å3_per_atom": 33.87, "magnetic_order": "ferromagnetic", "kind_of_order_is_decided_in_this_method": false, "net_moment_μB_per_formula_unit": 13.0, "dimensions_of_bonding": 3, "is_polar": false, "nearest_neighbours_Å": {"Eu–Cl": 2.77, "Rb–Cl": 3.25}, "neighbours": {"Rb": "6 Cl at 3.25 Å [RbCl₆ octahedron, angles 86 to 94°]", "Eu": "6 Cl at 2.77 Å [EuCl₆ octahedron, angles 81 to 96°]", "Cl": "2 Eu at 2.77 Å (99° apart) and 1 Rb at 3.25 Å"}, "lowest_mixture_of_other_formulas": [{"formula": "Eu2Cl5", "space_group": "C2/c", "share_of_atoms": 0.778, "formation_energy_eV_per_atom": -2.708, "structure_is_by_analogy": true}, {"formula": "RbCl", "space_group": "Pm-3m", "share_of_atoms": 0.222, "formation_energy_eV_per_atom": -2.282, "structure_is_from": "the Materials Project"}], "energy_above_that_mixture_meV_per_atom": 33}, "notes_on_the_results": {"notes": ["The states at the Fermi level are averaged over about 0.1 eV. Its bands overlap so little that this average may be what gives it most of them, so they and the Sommerfeld coefficient are only rough.", "Through its 6 Cl, Eu shares edges with 3 Eu. That count leaves out Rb.", "The RbCl in the mixture lies 5 meV per atom below its usual form, which is in space group Fm-3m (COD 9009736).", "The magnetic order is undecided, since the lowest states are too close to rank with confidence.", "Any gap is under 0.05 eV, as the valence and conduction bands touch or nearly do. r²SCAN puts europium's filled 4f states too high, which often closes a gap, and then makes its magnetic order unreliable. In that functional the crystal's electrons nearly fill whole bands, so the real one may well be a semiconductor.", "r²SCAN+rVV10 can choose the wrong magnetic order in a metal."], "on_the_method": {"known_error": "On compounds with a large volume per atom in our tests, it missed measured formation enthalpies by 0.06 eV per atom and volumes by 1.7% on average. Its competing phases and elements may have used any of our builds. Put on one zero, their energies agreed within 0.13 meV per atom in nine of ten, but about one magnetic run in fifty ended in another state."}}, "run_times": {"relaxation_and_ground_state": ["The learned potential PET-OMat, first guess at the structure, which DFT may not use (9 atoms): 9 s on 4 vCPUs (AMD EPYC).", "r²SCAN+rVV10 single point, 10 runs (9 atoms, spin-polarised): from 12 s (80 k-points, light settings) to 41 s (4×4×4 k-mesh, light settings) on 4 vCPUs, summing to 3.2 min.", "r²SCAN+rVV10 single point, 10 runs (spin-polarised): from 6 s to 17 s (both of those: 18 atoms, 32 k-points, light settings) on 16 vCPUs (AMD EPYC), summing to 1.9 min.", "r²SCAN+rVV10 relaxation, 6 runs (spin-polarised): from 11 s (9 atoms, 150 k-points, 2 steps) to 32 s (18 atoms, 75 k-points, 7 steps) on 16 vCPUs (AMD EPYC), summing to 2.2 min.", "r²SCAN+rVV10 single point (9 atoms, 4×4×4 k-mesh, spin-polarised, light settings): 26 s on 4 vCPUs (AMD EPYC).", "r²SCAN+rVV10 single point with band energies, 2 runs (9 atoms, 324 k-points, spin-polarised): 14 s (bands at 17 k-points) and 18 s (bands at 95 k-points) on 16 vCPUs (AMD EPYC).", "Together these used 88 vCPU-minutes."]}}